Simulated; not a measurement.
{"formula": "AgOCN", "space_group": "P2_1/m", "property": "point defect", "of": {"defect": "N vacancy"}, "method": {"name": "r²SCAN+rVV10 supercell at one k-point, searched from several starting structures in PBEsol, corrected for its size, and set against HSE06's band edges", "program": "VASP 6.6.1, with our DFT code for the band edges and the permittivity, and pydefect 0.10.1 for the correction", "known_error": "Seven anion vacancies' levels were 0.6 eV from measured ones on average; formation energies were 0.5 eV off for Schottky and Frenkel pairs, nearly all in halides, and a like calculation of neutral oxygen vacancies was 0.8 eV off."}, "notes": ["Charges from +3 to −3 were calculated, in a supercell of 64 atoms whose images lie 10.3 Å apart. There, at one mean-value k-point, away from Γ, VASP relaxed eleven defect structures with PBEsol, and then, with r²SCAN+rVV10, the best at each charge that the defect held. A relaxation stops, often at its first step in the second functional, once it is predicted to gain under 4 meV more in the first or 8 meV in the second, and that gain is counted. One that runs out of steps may have up to 50 meV left. The size correction (after Kumagai and Oba) uses a static permittivity of 6.3 to 8.4 by axis.", "Only the nearest neighbours are listed, so longer bonds may be left out.", "The remaining notes are on the crystal's structure and ground state.", "r²SCAN+rVV10 puts Cu's and Ag's filled d levels too high, so such a compound's gap is typically 0.6 to 1.1 eV too narrow, and can close."], "caution": "Some of these results are doubtful; see the notes after them.", "structure": {"cell": {"a": 3.275, "b": 6.113, "c": 5.605, "beta": 86.41}, "sites": [["Ag", "2a", 0, 0, 0], ["C", "2e", 0.3186, 0.25, 0.4239], ["O", "2e", 0.4402, 0.25, 0.6191], ["N", "2e", 0.2045, 0.25, 0.2248]], "relaxed_in": "r²SCAN+rVV10", "starting_structure": "a measured one from the Crystallography Open Database"}, "values": {"stable_charges": null, "transition_levels": null, "formation_energy_with_fermi_level_at_valence_band_top_eV": null, "formation_energy_with_fermi_level_in_mid_gap_eV": null}, "ground_state": {"method": "r²SCAN+rVV10", "program": "our DFT code", "energy_above_hull_meV_per_atom": 241, "magnetic_order": "none"}, "notes_on_the_results": {"notes": ["The band edges are HSE06's, by our DFT code, 4.4 eV apart. Aligned by the mean electrostatic potential, HSE06's valence-band top lies 0.61 eV below r²SCAN+rVV10's, and its conduction-band bottom 0.53 eV above r²SCAN+rVV10's, whose gap is 3.31 eV with the supercell's settings. Unless it is said below, a deep level stays put while those edges move, so its depth changes by that edge's shift.", "The defect's levels aren't settled, since at a charge of −2 and −3 the whole cell rearranged. Started from the same rearrangement, the perfect supercell gains nothing that matters in PBEsol, so the rearrangement is the defect's own, and reaches too far for this cell.", "The study goes on without counting those runs of the defect, so none of the numbers below is settled. That leaves no calculated state at a charge of −2 and −3, though one there may be stable. It may lie far lower, so any formation energy below may be far too high, and any charge beyond those that were calculated is a guess. As the Fermi level rises through the gap, the defect's charge goes from +1 to 0, then −1. (+1/0) lies 2.00 eV above the valence-band top and 2.44 eV below the conduction-band bottom. (0/−1) lies 2.61 eV above the valence-band top and 1.84 eV below the conduction-band bottom.", "At a charge of +1, its nearest C (at first 1.20 Å away) moves about 0.85 Å inwards. At a charge of 0, with one unpaired electron and 82% of the atoms' spin on one O, one C and two Ag, one O atom nearby moves 1.0 Å towards the site, and then has 1 C at 1.19 Å. At a charge of −1, one Ag atom nearby moves 1.2 Å towards the site, and then has 2 N at 2.37 Å, 3 Ag at 2.63 to 2.81 Å and 1 O at 2.73 Å, while one other Ag atom moves 0.9 Å towards the site.", "Formation energy, not settled: 1.87 eV with the Fermi level in mid-gap (−0.13 eV at the valence-band top and 0.04 eV at the conduction-band bottom), with a chemical potential, counted from the element at 0 K, of 0.00 eV for N. By these energies the crystal can't form from N₂ and O₂ at 1000 K and 1 bar (−1.03 eV for N and −1.10 eV for O), so, of the growths that its competing phases allow, the one that needs the least of those gases is taken, whether or not it is the best. Where the energy is below zero, the defect would form until it had moved the Fermi level. These energies put the crystal 229 meV per atom above its competing phases of other formulas, so it is taken as level with them, which narrows the chemical potentials' range or fixes them.", "At a charge of +1 the defect can capture an electron from the conduction-band bottom, which frees 2.44 eV. Its luminescence isn't settled, since its levels aren't, so these numbers are only for information. The atoms then move, by 5.2 amu^½ Å in mass-weighted distance, and give 0.65 eV to phonons, so the emission peaks at 1.79 eV. Of that relaxation, 0.29 eV is the correction for the cell's size, mostly for the ions' polarisation beyond it. The motion and its forces are only those within the cell. By the forces that set off that motion, the phonons' mean energy is 129 meV, and so the Huang–Rhys factor is 5.0. That makes the band 0.68 eV wide at half its height in the cold, and 0.69 eV at 300 K. The two states' parabolas cross 1.2 eV up, which is the classical barrier to capture without light. Any error in HSE06's gap passes into these energies.", "At a charge of −2 and −3 at least one starting structure didn't settle, or rearranged the whole cell, and is left out.", "These further numbers aren't settled. States at a charge of −2 and −3 aren't counted, since the whole cell rearranged. If they are counted, then by r²SCAN+rVV10's own states, at +1, 0, −1, −2 and −3, (−1/−3) lies 0.86 eV below the conduction-band bottom, and the uncounted state at a charge of −2 misses being stable by 0.35 eV.", "The remaining notes are on the crystal's structure and ground state.", "Its volume ends 6% smaller than in the measured structure from which it began. The calculation leaves out thermal and zero-point expansion.", "Learned potentials relaxed some other structures of this formula and put them higher, and DFT didn't calculate them, so one may still be lower."]}, "run_times": {"this_property": ["Our DFT code, r²SCAN single point, 2 runs (8 atoms): 3 s (84 k-points) and 11 s (330 k-points) on 4 vCPUs (AMD EPYC).", "Our DFT code, r²SCAN single point with band energies, 3 runs (8 atoms): from 7 s (84 k-points, bands at 21 k-points) to 13 s (160 k-points, bands at 4 k-points) on 4 vCPUs, summing to 33 s.", "Our DFT code, HSE06 single point with band energies (8 atoms, 54 k-points, bands at 1 k-point): 17 s on 16 vCPUs (AMD EPYC).", "Our DFT code, r²SCAN DFPT Γ-point phonons, permittivity and Born charges with their ground state (8 atoms, 84 k-points, further k-points of its own for the field's response): 78 s on 4 vCPUs (Intel Xeon Platinum 8375C).", "Our DFT code, r²SCAN DFPT Γ-point phonons with their ground state (8 atoms, 320 k-points): 18 s on 16 vCPUs (AMD EPYC).", "pydefect, finite-size charge corrections, 13 runs: 2 to 4 s each on 4 vCPUs (AMD EPYC), summing to 32 s.", "Its runs, timed or not, include those on the perfect crystal, and any on an element, but not those behind its hull of competing phases."]}}